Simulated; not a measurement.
{"formula": "CaMg3Si4O12", "space_group": "C2", "property": "lattice thermal conductivity", "of": {"temperature_K": 300}, "method": {"name": "the phonons' Boltzmann equation with three-phonon, four-phonon and isotope scattering, and wave-like tunnelling between branches, on forces from r²SCAN", "program": "The DFT code, phono3py 4.13 and FourPhonon 1.3, with our own scripts for the force constants", "known_error": "In our test of r²SCAN near 300 K on 44 crystals that are bonded in three dimensions, it lay typically 13% above single crystals' measured values and 50% above polycrystals', and one in ten was off by a factor of 2."}, "notes": ["Ca and Mg are ordered here on sites with like surroundings, over which a real sample may mix them at random. The conductivity is the ordered model's. Scattering by disorder is left out, so the disordered alloy's may be several times lower, above all where it mixes unlike masses.", "The conductivity is a mean over directions, for the perfect lattice as it is at 0 K, whether or not that survives to this temperature.", "The force constants were fitted to the forces in 142 randomly displaced supercells, with Born charges found by perturbation theory with r²SCAN.", "The strongest bonds set the cubic forces' share, which says little of a loosely held atom.", "The carriers' medians are weighted by the heat that each mode carries, and that of the free path needn't be the product of the other two. These medians follow whichever modes still carry the heat, so more scattering can raise them.", "The carriers' speed along a direction is only its part that way, and the figures that name no direction are of the mean.", "Branches are counted from the lowest at each wavevector.", "The phonons' mesh has 350 wavevectors, and a listed mode's share of the heat is that of all its equivalent wavevectors together. The modes nearest Γ also stand for the longer waves that the mesh misses, so their shares, and those of the lowest frequencies, depend on the mesh.", "Tunnelling between branches is in the conductivity, and is left out of the shares of the heat and of the medians.", "An element's sites are numbered in the order in which the structure lists them.", "Wavevectors q are in the reciprocal axes of the conventional cell.", "The remaining notes are on the crystal's structure and ground state.", "The gap in r²SCAN is typically 20 to 30% too narrow, by our tests."], "structure": {"cell": {"a": 9.721, "b": 8.889, "c": 5.247, "beta": 107.2}, "sites": [["Ca", "2a", 0, 0.0005, 0], ["Mg", "2a", 0, 0.6086, 0], ["Mg", "2b", 0, 0.447, 0.5], ["Mg", "2b", 0, 0.7966, 0.5], ["Si", "4c", 0.2068, 0.2908, 1.0033], ["Si", "4c", 0.2103, 0.1064, 0.5109], ["O", "4c", 0.1157, 0.6105, 0.3944], ["O", "4c", 0.1199, 0.7896, 0.8969], ["O", "4c", 0.1231, 0.4432, 0.8887], ["O", "4c", 0.1388, 0.9467, 0.4226], ["O", "4c", 0.1476, 0.2179, 0.2443], ["O", "4c", 0.1495, 0.1699, 0.7521]], "relaxed_in": "r²SCAN", "starting_structure": "a calculated one from the Materials Project"}, "values": {"conductivity_W_per_m_K": 5.9, "conductivity_by_axis_W_per_m_K": {"a": 4.9, "b": 4.1, "c": 8.3}, "principal_conductivities_W_per_m_K": [4.1, 4.9, 8.7], "isotopically_pure_conductivity_W_per_m_K": 5.9, "conductivity_in_100_nm_grains_W_per_m_K": 4.4, "conductivity_by_axis_within_one_100_nm_grain_W_per_m_K": {"a": 3.5, "b": 2.9, "c": 6.8}, "frequency_below_which_heat_is_carried_in_100_nm_grains_cm-1": {"50%": 112, "90%": 343}, "percent_of_heat_by_the_lowest_three_branches_in_100_nm_grains": 58, "lattice_thermal_diffusivity_mm2_per_s": 2.4, "isochoric_heat_capacity_MJ_per_m3_K": 2.5, "heat_carriers": {"median_free_path_nm": 24, "median_speed_km_per_s": 4.2, "median_lifetime_ps": 4.9, "percent_of_heat_capacity_that_carries_half_the_heat": 0.82}, "heat_carriers_along_the_best_direction": {"median_speed_km_per_s": 3.1, "median_lifetime_ps": 3.6, "percent_of_heat_capacity_that_carries_half_the_heat": 1.1}, "heat_carriers_along_the_worst_direction": {"median_speed_km_per_s": 3.0, "median_lifetime_ps": 6.4, "percent_of_heat_capacity_that_carries_half_the_heat": 0.25}, "frequency_below_which_heat_is_carried_cm-1": {"50%": 90, "90%": 283}, "percent_of_heat_by_frequency_cm-1": {"0 to 50": 16, "50 to 100": 39, "100 to 150": 18, "150 to 200": 9, "200 to 250": 6, "250 to 300": 3, "300 to 350": 2, "350 to 400": 2, "400 to 450": 1, "over 450": 4}, "percent_of_heat_by_branch": {"1": 18, "2": 27, "3": 23, "4": 4, "5": 3, "6": 4, "7 to 60": 21}, "modes_that_carry_the_most_heat": [{"branch": 3, "at": "q = (1/5, 0, 0)", "equivalent_wavevectors": 2, "frequency_cm-1": 59, "speed_km_per_s": 8.0, "lifetime_ps": 25, "percent_of_heat": 5.2}, {"branch": 2, "at": "q = (0, 0, 1/7)", "equivalent_wavevectors": 2, "frequency_cm-1": 48, "speed_km_per_s": 4.9, "lifetime_ps": 33, "percent_of_heat": 3.5}, {"branch": 3, "at": "q = (0, 1/5, 0)", "equivalent_wavevectors": 2, "frequency_cm-1": 53, "speed_km_per_s": 6.9, "lifetime_ps": 19, "percent_of_heat": 3.2}, {"branch": 2, "at": "q = (0, 1/5, 0)", "equivalent_wavevectors": 2, "frequency_cm-1": 39, "speed_km_per_s": 5.1, "lifetime_ps": 30, "percent_of_heat": 2.8}, {"branch": 1, "at": "q = (1/5, 1/5, 0)", "equivalent_wavevectors": 4, "frequency_cm-1": 43, "speed_km_per_s": 4.1, "lifetime_ps": 25, "percent_of_heat": 2.6}, {"branch": 3, "at": "q = (0, 0, 1/7)", "equivalent_wavevectors": 2, "frequency_cm-1": 87, "speed_km_per_s": 8.5, "lifetime_ps": 8.0, "percent_of_heat": 2.5}, {"branch": 3, "at": "q = (0, 1/5, 1/7)", "equivalent_wavevectors": 4, "frequency_cm-1": 101, "speed_km_per_s": 6.9, "lifetime_ps": 6.8, "percent_of_heat": 2.2}, {"branch": 2, "at": "q = (1/5, 0, −1/7)", "equivalent_wavevectors": 2, "frequency_cm-1": 52, "speed_km_per_s": 5.4, "lifetime_ps": 17, "percent_of_heat": 2.1}], "heat_capacity_weighted_anharmonic_linewidth_percent_of_frequency": 1.4, "cubic_forces_at_classical_thermal_displacements_percent_of_harmonic": 13, "four_phonon_percent_of_heat_carrying_phonons_scattering": 6, "tunnelling_percent_of_conductivity": 10}, "ground_state": {"method": "r²SCAN", "program": "dft", "energy_above_hull_meV_per_atom": 16, "magnetic_order": "none"}, "notes_on_the_results": {"notes": ["The direction of the lowest principal value lies along b.", "The conductivity would be 7% higher without four-phonon scattering, and 2% lower in the relaxation-time approximation.", "Our own correction for the longest sound waves, which phono3py's mesh samples poorly, gives 14% of the conductivity.", "The grains' walls are taken to scatter every phonon. The conductivity in grains includes 0.59 W/(m K) of tunnelling, which was calculated again with the walls' scattering added to the modes' widths. The values by axis within one grain include tunnelling.", "Tunnelling isn't calculated again for the mean values without four-phonon scattering and with one isotope of each element, but is held at 0.58 W/(m K).", "By the fitted force constants, the lowest optical mode at Γ is 120 cm⁻¹, with 76% of its kinetic energy on O (42% on O6 and 28% on O5) and 23% on Si (12% on Si1 and 11% on Si2); and the lowest mode of the waves that double the cell, at the zone-boundary point q = (1, 0, 0), is 72 cm⁻¹, with 69% of its kinetic energy on O (31% on O6 and 22% on O5), 17% on Si and 10% on Mg. A mode can be low because its atoms are heavy, so these shares needn't show which atom is held most loosely.", "A separate calculation of its harmonic spectrum, by frozen waves, found no imaginary mode at its own wavevectors."]}, "run_times": {"this_property": ["Drawing of randomly displaced supercells: 4 s on 4 vCPUs (AMD EPYC).", "r²SCAN single point, 124 runs: from 5 s (60 atoms, 2×2×2 k-mesh) to 20 s (100 atoms, 2×2×2 k-mesh) on 16 vCPUs (AMD EPYC), summing to 21 min.", "r²SCAN single point, 22 runs: from 11 s (60 atoms, 4 k-points) to 21 s (100 atoms, 2 k-points) on 4 vCPUs (AMD EPYC), summing to 6.2 min.", "r²SCAN DFPT permittivity and Born charges with their ground state (20 atoms, 45 k-points, further k-points of its own for the field's response): 17 s on 16 vCPUs (AMD EPYC).", "phono3py and FourPhonon, phonon Boltzmann transport with three-phonon scattering and randomly sampled four-phonon processes, after a fit of force constants to given forces (20 atoms, 350 three-phonon q-points): 12 min on 16 vCPUs (AMD EPYC).", "Together these used 9.5 vCPU-hours."]}}